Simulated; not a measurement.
{"formula": "US2O9", "space_group": "P-1", "property": "refractive index and optical absorption", "method": {"name": "r²SCAN with spin–orbit coupling, by independent particles, with the shift that would give HSE06's gap without the coupling, and without excitons, local fields or phonons", "program": "dft", "known_error": "In our tests it missed 15 measured gaps of compounds of Tl, Pb or Bi by 0.4 eV on average, mostly too low, and eight refractive indices were 4% too high."}, "notes": ["Each transition is smeared by 0.1 eV, which limits how well an onset is placed.", "The onsets share the error of HSE06's gap.", "The remaining notes are on the crystal's structure and ground state.", "Where empty 5f levels set the gap, that in r²SCAN can be far narrower than a hybrid functional's, and we haven't tested it against measurement.", "With spin–orbit coupling a gap in r²SCAN is usually too narrow, so it needn't be nearer the real one than the gap without."], "caution": "Some of these results are doubtful; see the notes after them.", "structure": {"cell": {"a": 6.549, "b": 6.877, "c": 8.052, "alpha": 87.43, "beta": 78.79, "gamma": 75.14}, "sites": [["U", "2i", 0.2051, 0.1984, 0.2524], ["S", "2i", 0.0179, 0.7491, 0.1499], ["S", "2i", 0.3928, 0.259, 0.6448], ["O", "2i", 0.0208, 0.2873, 0.0157], ["O", "2i", 0.0312, 0.7942, 0.5998], ["O", "2i", 0.0992, 0.5651, 0.2374], ["O", "2i", 0.1429, 0.8951, 0.1457], ["O", "2i", 0.2083, 0.1381, 0.7381], ["O", "2i", 0.3323, 0.3173, 0.4812], ["O", "2i", 0.3826, 0.4198, 0.7528], ["O", "2i", 0.4157, 0.908, 0.3739], ["O", "2i", 0.4416, 0.1927, 0.1057]], "relaxed_in": "r²SCAN", "starting_structure": "a calculated one from the Materials Project"}, "values": {"refractive_index_at_long_wavelengths": 1.68, "electronic_permittivity": 2.82, "refractive_index_at_589_nm": 1.7, "refractive_index_at_589_nm_by_polarisation": {"at 8° from b": 1.66, "at 36° from c": 1.68, "at 46° from a": 1.76}, "birefringence_at_long_wavelengths": 0.098, "birefringence_at_589_nm": 0.095, "abbe_number": 45, "onset_of_direct_absorption_at_1_per_μm_eV": 4.32, "onset_above_band_gap_eV": 0.09, "onset_of_direct_absorption_at_10_per_μm_eV": 5.25, "direct_absorption_at_589_nm_per_μm": 0, "efficiency_of_an_ideal_solar_cell_0.5_μm_thick_by_direct_absorption_percent": 0.0}, "ground_state": {"method": "r²SCAN", "program": "dft", "energy_above_hull_meV_per_atom": 0, "magnetic_order": "none"}, "notes_on_the_results": {"notes": ["Every transition is moved up by 1.93 eV, which without the coupling would make the least direct gap 4.68 eV, as in HSE06. The coupling narrows r²SCAN's least direct gap by 0.44 eV, to 2.31 eV, which the shift makes 4.23 eV. It narrows r²SCAN's band gap by 0.42 eV, and the same change turns the 4.65 eV in HSE06 into 4.23 eV.", "Some polarisation reaches 1 per μm at 4.29 eV, and at 5.24 eV all of them do, a spread of 0.95 eV.", "Up to 11 eV, the mean ε₂, smoothed, has peaks of 0.57 at 4.7 eV and 0.89 at 5.6 eV.", "Without the coupling, by the same functional and shift, absorption would reach 1 per μm at 4.68 eV, which is 0.03 eV above its band gap of 4.65 eV; the spread between polarisations would be 0.21 eV; the index at 589 nm would be 1.70; the Abbe number would be 44.7; a film's efficiency would be 0.0%.", "With an empty 5f shell, the real absorption can begin far under HSE06's gap. UO₃'s begins about 1 eV under it (Wei et al., Chem. Sci. 16, 6744, 2025), and uranyl salts absorb from 2.5 eV (Skrodzki et al., Sci. Rep. 8, 11629, 2018), though our HSE06 gives UO₂F₂ a gap of 5.0 eV. r²SCAN misplaces the f levels of uranium, so the transitions from or to them are unreliable.", "A uranyl group also absorbs light from about 2.5 eV (Skrodzki et al., 2018, Sci. Rep. 8, 11629), by an excitation within the group, which a band gap leaves out.", "HSE06's own gap with the coupling is 4.33 eV, where this spectrum takes 4.23."]}, "run_times": {"this_property": ["r²SCAN single point (24 atoms, 36 k-points): 19 s on 4 vCPUs (AMD EPYC).", "HSE06 single point with band energies (24 atoms, 36 k-points, bands at 3 k-points): 4.8 min on 16 vCPUs (AMD EPYC).", "r²SCAN+SOC single point with band energies (24 atoms, 36 k-points, with a search for the band edges): 14 min on 16 vCPUs (AMD EPYC).", "r²SCAN+SOC single point with independent-particle optics (24 atoms, 18 k-points, 144-point k-mesh for the optics, 196 empty bands): 14 min on 16 vCPUs (AMD EPYC).", "r²SCAN single point with independent-particle optics, 2 runs (24 atoms, 98 empty bands): 49 s (18 k-points, 144-point k-mesh for the optics) and 3.6 min (60 k-points) on 16 vCPUs (AMD EPYC).", "Together these used 9.9 vCPU-hours."]}}